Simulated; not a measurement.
{"series": "Loss of CO from M(CO)5 as a neutral molecule, in the gas", "what_changes": "the central atom, M", "about": "These values are gathered from the members' own records, and the series may have further members that aren't given here. A pair of members is compared in the methods that have both. The methods disagree on it if two put it in opposite orders, each by more than any stated margin, and it's otherwise too close to tell if one is within that margin. Signs are counted likewise. A percentage is null where the mean size is within the margin. Agreement between methods doesn't show that they're right.", "quantities": [{"quantity": "the reaction's enthalpy at 298 K, in kJ/mol", "methods_and_checks": ["Single points, in Gaussian bases, on PBE0-D3(BJ) structures, with shared vibrational and spin–orbit terms. CCSD(T) is in a triple-zeta basis, with MP2's correction to quadruple zeta. A member may never have been made. The check that follows covers only the members that are marked as within it. On 25 measured binding enthalpies of neutral ligands (mostly CO on transition metals, and amines and ethers on group 13), ωB97M-V is off by a mean of 13 kJ/mol (12%), and misses the marks that were set beforehand."], "members": [{"member": "Cr(CO)5", "note": "It's within the check.", "ωB97M-V": 151.0, "PBE0-D3(BJ)": 173.8, "r²SCAN-D4": 180.7, "ωB97M(2)": 170.2, "CCSD(T)": 162.0}, {"member": "Mo(CO)5", "note": "It's within the check.", "ωB97M-V": 146.6, "PBE0-D3(BJ)": 164.5, "r²SCAN-D4": 167.2, "ωB97M(2)": 157.4, "CCSD(T)": 149.6}, {"member": "W(CO)5", "note": "It's within the check.", "ωB97M-V": 177.1, "PBE0-D3(BJ)": 195.9, "r²SCAN-D4": 200.3, "ωB97M(2)": 187.3, "CCSD(T)": 174.9}, {"member": "Mn(CO)5", "note": "It's within the check. The reaction energy by ωB97M(2) lies 37 kJ/mol outside the range of ωB97M-V, PBE0-D3(BJ) and r²SCAN-D4. Either side may be wrong, as where one determinant describes a species badly. In ωB97M-V the quartet of Mn(CO)4 is only 8 kJ/mol higher, which is too little to be sure of its spin.", "ωB97M-V": 168.4, "PBE0-D3(BJ)": 181.1, "r²SCAN-D4": 200.2, "ωB97M(2)": 237.3}, {"member": "Re(CO)5", "note": "The DFT code warned of Re(CO)4 in CCSD(T) (reference not lowest), so that method's value is less sure.", "ωB97M-V": 204.2, "PBE0-D3(BJ)": 219.8, "r²SCAN-D4": 221.6, "ωB97M(2)": 213.1, "CCSD(T)": 200.3}, {"member": "Fe(CO)5", "note": "It's within the check. ωB97M-V's reaction energy is 54 kJ/mol below CCSD(T)'s 199 (both electronic), so the main value is unsure. The methods disagree on the spin of Fe(CO)4: the singlet is lower in ωB97M(2). Every value is for the triplet. The DFT code warned of Fe(CO)5 in CCSD(T) (failed full ci check), so that method's value is less sure. CCSD(T) is unsure for Fe(CO)4, whose T1 diagnostic is 0.046. Its own record has more doubts.", "ωB97M-V": 134.1, "PBE0-D3(BJ)": 157.1, "r²SCAN-D4": 182.1, "ωB97M(2)": 254.5, "CCSD(T)": 188.2}, {"member": "Ru(CO)5", "note": "It's within the check.", "ωB97M-V": 125.8, "PBE0-D3(BJ)": 140.5, "r²SCAN-D4": 145.1, "ωB97M(2)": 138.5, "CCSD(T)": 124.1}, {"member": "Os(CO)5", "note": "It's within the check. ωB97M-V is 30% from this reaction's measured enthalpy, which is 133 kJ/mol by the data of Luo, Bond Dissociation Energies, CRC Handbook of Chemistry and Physics (2010), Tables 2 to 4. Either may be at fault.", "ωB97M-V": 172.2, "PBE0-D3(BJ)": 179.1, "r²SCAN-D4": 174.5, "ωB97M(2)": 173.2, "CCSD(T)": 151.1}], "agreement": {"margin": 4.0, "all methods": {"on_each_member's_sign": {"agree": 8, "disagree": 0}, "on_each_pair's_order": {"agree": 17, "disagree": 9, "too_close_to_tell": 2}}, "PBE0-D3(BJ) against ωB97M-V": {"on_each_member's_sign": {"agree": 8, "disagree": 0}, "on_each_pair's_order": {"agree": 27, "disagree": 0, "too_close_to_tell": 1}, "mean_difference": 16.6, "mean_absolute_difference_as_percent_of_the_mean_size": 10.3, "mean_absolute_difference_in_changes_between_members_as_percent_of_their_mean_size": 20.7}, "r²SCAN-D4 against ωB97M-V": {"on_each_member's_sign": {"agree": 8, "disagree": 0}, "on_each_pair's_order": {"agree": 22, "disagree": 3, "too_close_to_tell": 3}, "mean_difference": 24.0, "mean_absolute_difference_as_percent_of_the_mean_size": 15.0, "mean_absolute_difference_in_changes_between_members_as_percent_of_their_mean_size": 49.6}, "ωB97M(2) against ωB97M-V": {"on_each_member's_sign": {"agree": 8, "disagree": 0}, "on_each_pair's_order": {"agree": 18, "disagree": 8, "too_close_to_tell": 2}, "mean_difference": 31.5, "mean_absolute_difference_as_percent_of_the_mean_size": 19.7, "mean_absolute_difference_in_changes_between_members_as_percent_of_their_mean_size": 135.7}, "CCSD(T) against ωB97M-V": {"on_each_member's_sign": {"agree": 7, "disagree": 0}, "on_each_pair's_order": {"agree": 15, "disagree": 5, "too_close_to_tell": 1}, "mean_difference": 5.6, "mean_absolute_difference_as_percent_of_the_mean_size": 8.7, "mean_absolute_difference_in_changes_between_members_as_percent_of_their_mean_size": 75.1}}}, {"quantity": "the length of the bond that breaks, in Å", "methods_and_checks": ["Relaxed in PBE0-D3(BJ), in the DFT code. On 33 measured gas-phase bond lengths, PBE0-D3(BJ) is off by a mean of 0.009 Å (0.5%), and passes the marks that were set beforehand."], "members": [{"member": "Cr(CO)5", "PBE0-D3(BJ)": 1.893}, {"member": "Mo(CO)5", "PBE0-D3(BJ)": 2.046}, {"member": "W(CO)5", "PBE0-D3(BJ)": 2.04}, {"member": "Mn(CO)5", "PBE0-D3(BJ)": 1.841}, {"member": "Re(CO)5", "PBE0-D3(BJ)": 1.99}, {"member": "Fe(CO)5", "PBE0-D3(BJ)": 1.794}, {"member": "Ru(CO)5", "PBE0-D3(BJ)": 1.942}, {"member": "Os(CO)5", "PBE0-D3(BJ)": 1.952}]}]}